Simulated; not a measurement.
{"formula": "Fe5Sb(PO4)6", "space_group": "P1", "property": "refractive index and optical absorption", "method": {"name": "r²SCAN+U by independent particles, moved to HSE06's gap, without excitons, local fields, phonons or spin–orbit coupling", "program": "dft", "known_error": "We have no test on magnets, and in our tests on 54 other crystals with direct gaps over 1.2 eV, it missed the refractive index measured below the gap by 3% on average."}, "notes": ["In a magnet one shift for all transitions is crude, and those within an ion's own shell, which colour many such crystals, are missing. If p, d or f levels of Sb form a band edge, spin–orbit coupling mixes them, which can brighten a weak or forbidden transition, though not one that parity forbids, and can shrink the spread between polarisations.", "The onsets share the error of HSE06's gap. In our tests on 44 magnetic insulators of 3d metals, HSE06 missed the measured gap, mostly an edge of absorption, by 0.7 eV on average, and was usually too wide.", "Coordinates of k are in the reciprocal axes of the conventional cell.", "The remaining notes are on the crystal's structure and ground state.", "In our tests on oxides, the gap in r²SCAN with a U missed measured ones by 0.5 eV on average, and was about as often too wide as too narrow.", "r²SCAN+U can choose the wrong magnetic order, or give one to a crystal that really has none.", "With a U, an order of the d orbitals can distort a crystal far more than it really does."], "caution": "Some of these results are doubtful; see the notes after them.", "structure": {"cell": {"a": 8.472, "b": 8.536, "c": 8.541, "alpha": 60.42, "beta": 60.64, "gamma": 60.67}, "sites": [["Fe", "1a", 0, 0, 0], ["Fe", "1a", 0.1367, 0.1405, 0.1401], ["Fe", "1a", 0.3498, 0.3496, 0.3489], ["Fe", "1a", 0.4931, 0.4942, 0.4945], ["Fe", "1a", 0.6364, 0.6383, 0.6382], ["Sb", "1a", 0.8504, 0.8522, 0.8512], ["P", "1a", 0.0397, 0.4499, 0.7401], ["P", "1a", 0.2459, 0.9501, 0.5348], ["P", "1a", 0.4471, 0.7398, 0.0396], ["P", "1a", 0.5342, 0.2464, 0.95], ["P", "1a", 0.739, 0.0407, 0.4484], ["P", "1a", 0.9474, 0.5348, 0.2467], ["O", "1a", 0.0001, 0.6116, 0.8055], ["O", "1a", 0.0463, 0.2609, 0.9072], ["O", "1a", 0.0787, 0.9333, 0.7373], ["O", "1a", 0.1059, 0.5042, 0.3032], ["O", "1a", 0.1739, 0.9913, 0.3839], ["O", "1a", 0.2374, 0.437, 0.5855], ["O", "1a", 0.2551, 0.9046, 0.0493], ["O", "1a", 0.301, 0.1088, 0.5045], ["O", "1a", 0.3834, 0.1735, 0.9903], ["O", "1a", 0.4004, 0.7533, 0.5584], ["O", "1a", 0.436, 0.5828, 0.2342], ["O", "1a", 0.4969, 0.6745, 0.8821], ["O", "1a", 0.5038, 0.3001, 0.1089], ["O", "1a", 0.5547, 0.4031, 0.7547], ["O", "1a", 0.5831, 0.2362, 0.4343], ["O", "1a", 0.6072, 0.8083, 0.0023], ["O", "1a", 0.6737, 0.8828, 0.4964], ["O", "1a", 0.7382, 0.0797, 0.9329], ["O", "1a", 0.7492, 0.556, 0.4013], ["O", "1a", 0.8039, 0.0033, 0.6104], ["O", "1a", 0.8839, 0.4978, 0.6709], ["O", "1a", 0.905, 0.0515, 0.2585], ["O", "1a", 0.932, 0.7369, 0.0792], ["O", "1a", 0.9887, 0.3847, 0.1748]], "relaxed_in": "r²SCAN+U (U = 2.5 eV on Fe)", "starting_structure": "a calculated one from the Materials Project"}, "values": {"refractive_index_at_long_wavelengths": 1.78, "electronic_permittivity": 3.16, "refractive_index_at_589_nm": 1.83, "refractive_index_at_589_nm_by_polarisation": {"at 60° from c": 1.82, "at 55° from b": 1.82, "at 26° from a": 1.84}, "birefringence_at_long_wavelengths": 0.026, "birefringence_at_589_nm": 0.028, "abbe_number": null, "onset_of_direct_absorption_at_1_per_μm_eV": 2.85, "onset_above_band_gap_eV": 0.52, "onset_of_direct_absorption_at_10_per_μm_eV": 3.82, "direct_absorption_at_589_nm_per_μm": 0, "efficiency_of_an_ideal_solar_cell_0.5_μm_thick_by_direct_absorption_percent": 2.4}, "ground_state": {"method": "r²SCAN+U", "program": "dft", "energy_above_hull_meV_per_atom": 23, "magnetic_order": "ferrimagnetic", "kind_of_order_is_decided_in_this_method": false}, "notes_on_the_results": {"notes": ["Every transition is moved up by 0.60 eV, which makes the least direct gap 2.40 eV, as in HSE06. The band gap in HSE06 is 2.33 eV, and without a phonon or the flip of a spin nothing is absorbed between the two.", "The transition across r²SCAN+U's least direct gap, at the zone-boundary point k = (0.5, 0.5, 0.5), is forbidden or nearly so: its Kane energy 2|p|²/m is under 0.01 eV. No transition at that point up to 3.0 eV higher has a mean Kane energy of 1 eV.", "Direct absorption that is under 1 per μm, but can still matter in a thick piece, begins at the least direct gap of 2.40 eV.", "Some polarisation reaches 1 per μm at 2.84 eV, but from 2.96 to 3.54 eV none does, and only at 3.58 eV do they all. The first polarisation lies at 34° from c and the last at 21° from a, 19° apart. In between, the strongest absorption falls back to 0.00 per μm, at 3.06 eV.", "Up to 9 eV, the mean ε₂, smoothed by 0.1 eV, has peaks of 0.14 at 2.9 eV, 1.6 at 4.0 eV, 1.7 at 4.8 eV and 1.5 at 5.3 eV.", "The mean index rises by 0.0431 from 656 to 486 nm, for an Abbe number of 19.2, which doesn't count, since the crystal absorbs at or near those wavelengths.", "Sunlight (AM1.5G) offers 8.5 mA/cm² above the band gap of 2.33 eV, of which a film 500 nm thick on a mirror, with no reflection at its front, absorbs 1.3 by direct transitions. With only the radiative loss of a perfect absorber with that gap, a film's efficiency would be 2.4%.", "A weaker band lies below the main absorption, and the onset at 1 per μm may be either's.", "The remaining notes are on the crystal's structure and ground state.", "The crystal's structure is within 0.1 Å of space group R3.", "The crystal's relaxation began in space group R3 with 36 atoms in the primitive cell, and didn't keep that symmetry.", "The magnetic order is undecided, since the lowest states are too close to rank with confidence."]}, "run_times": {"this_property": ["HSE06 single point with band energies (36 atoms, 3×3×3 k-mesh, bands at 9 k-points, spin-polarised): 2.9 min on 32 vCPUs (AMD EPYC).", "r²SCAN+U single point with independent-particle optics (36 atoms, 144 k-points, 36-point k-mesh for the optics, 260 bands, k·p interpolation between the k-points, spin-polarised): 5.8 min on 16 vCPUs (AMD EPYC).", "r²SCAN+U single point with independent-particle optics (36 atoms, 144 k-points, 1 k-point for the optics, 75 empty bands, spin-polarised): 12 min on 16 vCPUs (AMD EPYC).", "Together these used 6.4 vCPU-hours."]}}